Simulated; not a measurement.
{"material": "amorphous HfSiO₄", "defect": "Cl in place of O", "method": "These results are calculated by density functional theory, in the hybrid HSE06 unless a key names another functional. The film is modelled by 6 periodic cells, with no surface, which were chosen from 8 for a low energy, a wide gap and few dangling bonds. First the learned potential PET-MAD-S 1.6 quenched them from the melt at about 70 K/ps, with springs to keep hot anions from pairing. r²SCAN then aged each by keeping whichever of over 100 local disturbances lowered it, and r²SCAN+rVV10 relaxed it to zero stress. Plain r²SCAN then relaxed its atoms once more. Each site is a random O atom of a cell. The film only relaxes about the defect, and isn't melted or annealed with it, so an impurity that was there during growth may be bonded otherwise. Our plane-wave PAW DFT code relaxed each charge at fixed volume and spin, first in r²SCAN (500 eV) from distorted starts and from the neighbouring charges' structures, and then in HSE06 (450 eV) from the best of those, at Γ. Spin–orbit coupling and zero-point motion are left out. Charged cells have Kumagai and Oba's correction, and vertical levels that of Gake et al., both in our own code, with the film's dielectric constants from perturbation theory in r²SCAN, at Γ in one to three of its cells.", "known_error": "In our tests, mostly on vacancies, H and main-group guests in oxides and nitrides, a site's thermodynamic level in HSE06 moved by 0.05 eV in VASP at the same structures (root mean square), by 0.2 in a cell four times as large, and by 0.2 with 60% more starts, which moved a mean of six sites by 0.1. Most hardly moved, and a few by 1 eV or more. Those starts moved HSE06's vertical levels by 0.4 eV, and formation energies in both HSE06 and r²SCAN by 0.2, apart from two sites in Si₃N₄. Where we compared them, HSE06's gaps of such cells lay from about 1.5 eV under measured ones (SiO₂ and AlN) to about 1 over (Nb₂O₅), so whether a level near an edge is in a real film's gap isn't settled.", "check_against_measurements": "In HSE06, eleven vertical levels in amorphous oxides were 0.9 eV from measured absorption, photoemission and detrapping energies (root mean square), which misses our bar of 0.6, though an absorption also has the attraction that these leave out. The error in a change was 1.2 eV, against 2.1 for predicting none. HSE06's thermodynamic levels in two silicate glasses failed against redox potentials in melts: under 80% of pairs were in order, and changes were worse than predicting none. A melt compensates each charge and these cells don't, and the errors follow the defect's charge, by about 1 eV for each unit.", "definitions": "A level is the Fermi level at which two relaxed charges are equal in energy, whatever barrier lies between them. A vertical level keeps the atoms of its first charge, and has no attraction between electron and hole. Each method's edges are its own highest filled and lowest empty levels of the same cell with nothing added. They can be tail states, and they and the film's own traps can lie on the miscoordinated atoms that a fast quench leaves. U is the level at which a charge gains an electron less that at which it loses one. It is given only at sites where every carrier is on or beside the defect, so its mean needn't be the difference of the mean levels. A carrier counts as spread if under about half of it lies in a sphere of 15 atoms' volume. So small a cell can't hold a shallow, hydrogen-like state. A state with no unpaired electron is spin-restricted. Each method has its own state of each charge, which is the lowest that it found, except that one with a spread carrier has to be 0.7 eV lower to count, and one with a carrier trapped elsewhere 0.5 eV. Charges that weren't tried can be lower, as the film itself can trap further carriers. A bond is any contact within 0.45 Å of the covalent radii's sum that no third atom bridges at over 80°. Formation energies have the Fermi level at the method's own valence edge, and exchange atoms with Cl₂ molecules and O₂ molecules. They leave out what the glass itself gained, where undoing the defect shows a gain. An atom's spin or share is that in its Voronoi cell.", "charges_tried": ["+1", "0", "−1"], "site": "1 of 6", "place_angstrom": [4.05, 9.95, 0.64], "bonds_of_the_O_that_was_there_in_r2scan": "Si at 1.61, Hf at 1.94 Å", "the_host_cells_atoms_by_number_of_bonds_in_r2scan": {"Hf": {"5": 2, "6": 12, "7": 2, "8": 2}, "O": {"2": 36, "3": 31, "4": 5}, "Si": {"4": 17, "5": 1}}, "structure_before_relaxing_made_from_the_r2scan_host": {"lattice_angstrom": [[11.572, 0.355, 0.356], [0.357, 11.033, -0.283], [0.352, -0.285, 11.253]], "positions_angstrom": {"Hf1": [3.25, 3.2, 6.67], "Hf2": [8.77, 5.44, 6.01], "Hf3": [0.59, 6.2, 6.61], "Hf4": [2.67, 8.62, 6.15], "Hf5": [2.84, 6.57, 9.41], "Hf6": [0.67, 9.71, -0.12], "Hf7": [3.5, 2.41, 3.36], "Hf8": [0.32, 1.63, 1.77], "Hf9": [6.57, 3.13, 6.55], "Hf10": [3.47, 0.75, 0.31], "Hf11": [0.49, 3.52, 4.79], "Hf12": [5.27, 6.72, 6.67], "Hf13": [10.59, 7.65, 10.1], "Hf14": [1.68, 0.74, 9.2], "Hf15": [11.48, 4.37, 10.07], "Hf16": [1.31, 0.48, 5.88], "Hf17": [6.05, 4.79, 9.26], "Hf18": [9.54, 1.51, 6.75], "O19": [0.95, 11.45, 3.17], "O20": [2.25, 2.2, 5.0], "O21": [1.36, 9.3, 1.7], "O22": [9.23, 7.22, 6.86], "O23": [10.44, 0.63, 1.52], "O24": [2.72, 4.37, 1.02], "O25": [3.57, 7.61, -0.39], "O26": [12.03, 2.6, 9.55], "O27": [6.79, 7.86, 6.3], "O28": [2.51, 6.87, 7.48], "O29": [1.27, 7.74, 10.05], "O30": [8.77, 8.81, 4.76], "O31": [7.35, 1.3, 6.93], "O32": [4.82, 6.25, 8.56], "O33": [0.79, 5.78, 1.98], "O34": [4.19, 7.6, 5.08], "O35": [7.98, 6.93, 1.69], "O36": [8.7, 7.55, 10.51], "O37": [-0.24, 2.93, 3.08], "O38": [8.14, 6.01, 4.29], "O39": [10.87, 5.4, 5.78], "O40": [4.35, 8.7, 7.47], "O41": [11.38, 2.32, 6.17], "O42": [5.96, 10.83, 7.88], "O43": [2.33, 1.64, 7.45], "O44": [4.88, 3.63, 7.69], "O45": [1.59, -0.82, 7.57], "O46": [10.54, 9.04, 8.75], "O47": [7.94, 2.31, 10.97], "O48": [0.63, 8.27, 6.69], "O49": [7.37, 4.51, 2.29], "O50": [1.61, 0.21, 11.35], "O51": [9.88, 5.38, 2.55], "O52": [4.13, 5.16, 5.46], "O53": [1.75, 9.58, 4.54], "O54": [8.53, -0.8, 2.84], "O55": [9.13, 0.39, 5.13], "O56": [3.86, 10.68, 9.33], "O57": [8.26, 9.83, 7.06], "O58": [7.31, 3.33, 8.68], "O59": [2.26, 4.65, 9.83], "O60": [8.8, 3.46, 6.42], "O61": [4.78, 4.02, 10.45], "O62": [3.35, 6.24, 2.9], "O63": [3.01, 2.12, 10.37], "O64": [1.59, 4.37, 6.51], "O65": [11.44, 6.11, 8.83], "O66": [9.31, 1.62, 8.73], "O67": [11.15, 5.99, 11.46], "O68": [11.04, 9.53, 3.81], "O69": [12.18, 10.65, 9.55], "O70": [4.76, 1.98, 5.74], "O71": [7.08, 1.96, 2.25], "O72": [11.33, 11.1, 6.94], "O73": [7.05, 5.64, 10.69], "O74": [2.15, 4.15, 3.54], "O75": [9.59, 4.01, 9.84], "O76": [5.38, 1.24, 0.36], "O77": [3.33, -0.32, 5.83], "O78": [6.33, 10.63, 5.29], "O79": [10.3, 9.41, 0.4], "O80": [6.86, 3.3, 4.59], "O81": [6.02, 8.14, 0.68], "O82": [4.99, 3.48, 2.77], "O83": [5.7, 8.91, 9.7], "O84": [4.37, 0.65, 3.6], "O85": [2.46, 1.77, 1.84], "O86": [7.9, 0.17, 0.53], "O87": [1.85, 6.72, 5.0], "O88": [11.48, 3.96, 0.87], "O89": [6.81, 5.27, 6.91], "Si90": [6.59, 3.31, 3.01], "Si91": [7.07, 10.86, 6.71], "Si92": [3.26, 3.67, 10.72], "Si93": [2.26, 5.2, 2.3], "Si94": [9.12, -0.37, 1.41], "Si95": [0.91, 9.81, 3.16], "Si96": [11.12, 5.43, 1.56], "Si97": [4.96, 9.76, 8.54], "Si98": [8.31, 8.41, 6.26], "Si99": [9.52, 10.05, 4.04], "Si100": [4.74, 8.7, -0.11], "Si101": [7.26, 7.19, 0.26], "Si102": [11.75, 9.94, 8.05], "Si103": [6.94, 1.49, 0.7], "Si104": [8.58, 2.77, 9.56], "Si105": [3.35, 6.29, 4.53], "Si106": [4.61, 0.39, 5.17], "Si107": [8.31, 5.74, 2.7], "Cl108": [4.05, 9.95, 0.64]}}, "gap_in_hse06_ev": 5.88, "gap_in_r2scan_ev": 4.72, "levels": [{"charges": "+1/0", "above_valence_edge_in_hse06_ev": 5.13, "below_conduction_edge_in_hse06_ev": 0.75, "above_valence_edge_in_r2scan_ev": 4.27}, {"charges": "0/−1", "above_valence_edge_in_hse06_ev": 4.28, "below_conduction_edge_in_hse06_ev": 1.6, "above_valence_edge_in_r2scan_ev": 3.5}, {"charges": "+1/−1", "above_valence_edge_in_hse06_ev": 4.7, "below_conduction_edge_in_hse06_ev": 1.18, "above_valence_edge_in_r2scan_ev": 3.88}], "vertical_levels": [{"from_charge": "0", "to_charge": "+1", "above_valence_edge_in_hse06_ev": 2.55, "below_conduction_edge_in_hse06_ev": 3.33}, {"from_charge": "0", "to_charge": "−1", "above_valence_edge_in_hse06_ev": 6.03, "below_conduction_edge_in_hse06_ev": -0.15, "notes_on_hse06": ["Here it lies within the conduction band."]}, {"from_charge": "−1", "to_charge": "0", "above_valence_edge_in_hse06_ev": 2.58, "below_conduction_edge_in_hse06_ev": 3.3}], "u_by_charge_in_hse06_ev": {"0": -0.85}, "states_in_hse06": [{"charge": "+1", "unpaired_electrons": 0, "lowest_of_the_charges_tried_at_fermi_levels": "below 4.70 eV", "formation_energy_in_hse06_ev": -0.64, "formation_energy_in_r2scan_ev": 0.07, "correction_included_in_hse06_ev": 0.22, "bonds_of_the_added_Cl": "Hf at 2.35 Å", "other_minima": [{"uncorrected_energy_over_this_in_hse06_ev": 0.07, "unpaired_electrons": 0}], "unpaired_electrons_tried_in_either_method": [0], "starts": {"HSE06": 2, "r²SCAN": 9}, "largest_force_ev_per_angstrom": 0.021, "relaxed_positions_of_atoms_that_moved_over_0.15_angstrom": {"Hf5": [2.52, 6.49, 9.54], "Hf7": [3.51, 2.74, 3.12], "Hf13": [10.47, 7.54, 10.19], "Hf14": [1.65, 0.67, 9.02], "Hf15": [11.38, 4.27, 10.12], "Hf16": [1.57, 0.53, 5.66], "O20": [2.39, 2.36, 4.88], "O24": [2.93, 4.45, 1.12], "O25": [3.45, 8.02, -0.96], "O27": [6.75, 7.81, 6.08], "O28": [2.71, 6.72, 7.62], "O29": [1.05, 7.65, 10.19], "O32": [5.7, 6.78, 8.81], "O33": [0.83, 5.87, 1.75], "O35": [7.74, 6.81, 1.75], "O36": [8.62, 7.11, 10.47], "O42": [5.84, 11.04, 7.61], "O44": [4.87, 3.88, 7.7], "O45": [1.74, -0.62, 7.34], "O46": [10.28, 8.92, 8.82], "O48": [0.71, 8.21, 7.0], "O49": [7.71, 4.32, 2.35], "O51": [9.96, 5.62, 2.7], "O57": [8.09, 9.78, 7.03], "O58": [7.19, 3.19, 8.73], "O59": [1.85, 4.61, 10.13], "O61": [4.22, 4.9, 10.09], "O62": [3.27, 6.42, 2.94], "O63": [3.26, 2.32, 10.39], "O67": [10.94, 5.88, 11.47], "O69": [12.22, 10.49, 9.42], "O70": [4.89, 2.05, 5.91], "O72": [11.09, 10.88, 7.0], "O73": [7.03, 5.08, 10.87], "O74": [2.06, 4.33, 3.52], "O77": [3.45, -0.15, 5.5], "O78": [6.43, 10.77, 5.07], "O81": [5.85, 7.73, 0.16], "O82": [5.13, 3.73, 2.71], "O83": [5.88, 9.26, 9.53], "O84": [4.56, 1.15, 3.53], "O85": [2.4, 1.88, 1.73], "O88": [11.35, 3.92, 0.97], "Si91": [7.06, 10.93, 6.56], "Si92": [3.17, 3.86, 10.76], "Si93": [2.25, 5.36, 2.28], "Si97": [4.97, 9.96, 8.39], "Si100": [5.05, 8.12, -1.15], "Si101": [7.17, 6.78, 0.23], "Si102": [11.43, 9.79, 8.12], "Si106": [4.76, 0.63, 5.02], "Cl108": [4.12, 9.97, 1.28]}}, {"charge": "0", "unpaired_electrons": 1, "carriers": "on or beside the defect", "formation_energy_in_hse06_ev": 4.48, "formation_energy_in_r2scan_ev": 4.33, "bonds_of_the_added_Cl": "Si at 2.24, Hf at 2.60 Å", "shortest_new_or_shortened_unbridged_contacts_between_the_films_cations": ["Hf10–Si100 at 2.92 Å"], "atoms_with_most_spin": [{"atom": "Hf10", "spin": 0.3, "from_the_added_atom_angstrom": 2.6, "bonds": "O at 1.96, O at 2.13, O at 2.13, O at 2.17, O at 2.20, Cl at 2.60, Si at 2.92 Å"}, {"atom": "Si100", "spin": 0.29, "from_the_added_atom_angstrom": 2.2, "bonds": "O at 1.61, O at 1.66, O at 1.68, Cl at 2.24, Hf at 2.92 Å"}, {"atom": "Cl108", "spin": 0.16}], "other_minima": [{"uncorrected_energy_over_this_in_hse06_ev": -0.27, "unpaired_electrons": 1, "carriers": "some trapped elsewhere in the film"}], "unpaired_electrons_tried_in_either_method": [1], "starts": {"HSE06": 2, "r²SCAN": 15}, "largest_force_ev_per_angstrom": 0.033, "relaxed_positions_of_atoms_that_moved_over_0.15_angstrom": {"Hf3": [0.55, 6.11, 6.74], "Hf4": [2.53, 8.57, 6.24], "Hf5": [2.98, 6.49, 9.47], "Hf6": [1.05, 9.42, -0.23], "Hf7": [3.49, 2.77, 3.11], "Hf13": [10.54, 7.57, 10.26], "Hf14": [1.66, 0.61, 9.02], "Hf16": [1.6, 0.52, 5.64], "O19": [1.12, 11.4, 3.15], "O20": [2.4, 2.36, 4.89], "O23": [10.44, 0.78, 1.57], "O25": [3.18, 8.39, -0.59], "O26": [12.08, 2.5, 9.7], "O27": [6.76, 7.89, 6.14], "O28": [2.51, 6.74, 7.59], "O29": [1.2, 7.4, 10.04], "O32": [4.97, 6.54, 8.57], "O33": [0.74, 5.89, 1.83], "O35": [7.59, 6.84, 1.83], "O36": [8.67, 7.55, 10.79], "O41": [11.48, 2.2, 6.17], "O42": [5.94, 10.87, 7.63], "O44": [4.85, 3.81, 7.75], "O45": [1.72, -0.65, 7.31], "O46": [10.27, 8.93, 8.88], "O48": [0.59, 8.21, 6.91], "O49": [7.66, 4.3, 2.34], "O50": [1.75, 0.06, 11.23], "O51": [9.87, 5.61, 2.66], "O54": [8.67, -0.84, 2.76], "O56": [3.91, 10.84, 9.15], "O59": [1.97, 4.65, 9.99], "O61": [4.33, 4.85, 10.3], "O62": [3.23, 6.42, 2.91], "O63": [3.31, 2.29, 10.42], "O65": [11.26, 6.02, 8.86], "O67": [10.95, 5.88, 11.47], "O69": [12.34, 10.35, 9.43], "O70": [4.89, 2.03, 5.99], "O72": [11.07, 10.92, 7.11], "O74": [2.06, 4.36, 3.57], "O76": [5.46, 1.1, 0.29], "O77": [3.47, -0.13, 5.44], "O78": [6.46, 10.79, 5.06], "O79": [10.55, 9.47, 0.37], "O81": [5.74, 8.01, 0.42], "O82": [5.12, 3.7, 2.6], "O83": [5.76, 9.07, 9.56], "O84": [4.63, 1.25, 3.57], "Si91": [7.12, 10.91, 6.55], "Si92": [3.16, 3.84, 10.78], "Si93": [2.17, 5.36, 2.3], "Si94": [9.29, -0.35, 1.37], "Si97": [4.97, 9.86, 8.38], "Si100": [4.69, 9.04, -0.24], "Si101": [7.1, 7.13, 0.31], "Si102": [11.42, 9.77, 8.15], "Si106": [4.79, 0.66, 5.04], "Cl108": [4.26, 10.01, 1.73]}}, {"charge": "−1", "unpaired_electrons": 0, "carriers": "on or beside the defect", "lowest_of_the_charges_tried_at_fermi_levels": "above 4.70 eV", "formation_energy_in_hse06_ev": 8.76, "formation_energy_in_r2scan_ev": 7.83, "correction_included_in_hse06_ev": 0.07, "bonds_of_the_added_Cl": "Hf at 2.51 Å", "shortest_new_or_shortened_unbridged_contacts_between_the_films_cations": ["Hf10–Si100 at 2.65 Å"], "other_minima": [{"uncorrected_energy_over_this_in_hse06_ev": 0.91, "unpaired_electrons": 2, "carriers": "some trapped elsewhere in the film"}], "unpaired_electrons_tried_in_either_method": [0, 2], "starts": {"HSE06": 2, "r²SCAN": 27}, "largest_force_ev_per_angstrom": 0.023, "relaxed_positions_of_atoms_that_moved_over_0.15_angstrom": {"Hf3": [0.56, 6.11, 6.75], "Hf4": [2.54, 8.56, 6.22], "Hf5": [2.98, 6.45, 9.47], "Hf6": [1.14, 9.36, -0.23], "Hf7": [3.51, 2.8, 3.1], "Hf10": [3.58, 0.6, 0.34], "Hf13": [10.55, 7.59, 10.26], "Hf14": [1.75, 0.63, 9.07], "Hf16": [1.63, 0.52, 5.66], "O20": [2.42, 2.38, 4.89], "O21": [1.28, 9.12, 1.71], "O23": [10.43, 0.84, 1.56], "O25": [3.19, 8.32, -0.64], "O26": [12.08, 2.47, 9.7], "O27": [6.77, 7.89, 6.13], "O28": [2.5, 6.74, 7.58], "O29": [1.19, 7.35, 10.03], "O32": [4.93, 6.48, 8.53], "O33": [0.75, 5.89, 1.8], "O35": [7.58, 6.88, 1.83], "O36": [8.68, 7.59, 10.81], "O40": [4.32, 8.75, 7.3], "O41": [11.5, 2.21, 6.17], "O42": [5.94, 10.87, 7.59], "O44": [4.87, 3.82, 7.72], "O45": [1.77, -0.65, 7.31], "O46": [10.3, 8.95, 8.87], "O48": [0.6, 8.22, 6.9], "O49": [7.67, 4.34, 2.34], "O50": [1.77, 0.01, 11.27], "O51": [9.87, 5.65, 2.64], "O54": [8.75, -0.86, 2.76], "O56": [3.97, 10.76, 9.17], "O59": [1.97, 4.6, 9.97], "O61": [4.34, 4.75, 10.28], "O62": [3.23, 6.41, 2.88], "O63": [3.23, 2.19, 10.42], "O65": [11.25, 6.01, 8.85], "O67": [10.94, 5.88, 11.45], "O68": [11.13, 9.51, 3.94], "O69": [12.41, 10.34, 9.43], "O70": [4.93, 2.03, 6.02], "O72": [11.11, 10.95, 7.12], "O74": [2.06, 4.38, 3.56], "O76": [5.47, 1.12, 0.36], "O77": [3.5, -0.08, 5.43], "O78": [6.49, 10.81, 5.04], "O79": [10.58, 9.49, 0.34], "O81": [5.74, 8.13, 0.45], "O82": [5.14, 3.76, 2.57], "O83": [5.81, 8.89, 9.38], "O84": [4.73, 1.37, 3.59], "Si91": [7.13, 10.92, 6.53], "Si93": [2.17, 5.36, 2.26], "Si94": [9.33, -0.34, 1.36], "Si97": [5.0, 9.81, 8.34], "Si100": [4.73, 9.14, -0.36], "Si101": [7.07, 7.22, 0.32], "Si102": [11.47, 9.79, 8.16], "Si106": [4.83, 0.7, 5.03], "Cl108": [3.97, 10.14, 2.07]}}]}